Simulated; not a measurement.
{"formula": "Ru2Ge3", "space_group": "Pbcn", "property": "Bader charges", "method": {"name": "r²SCAN, with Bader's analysis of the density", "program": "our DFT code", "known_error": "In our tests on over 100 crystals, our DFT code's and VASP's mean charges of an element differed by 0.01 e in the median, and by about 0.3 e at most, in perchlorates, where our DFT code's match a calculation with all the electrons."}, "notes": ["A Bader charge is not an oxidation state: in a salt it's usually smaller, and in an alloy it also counts how the atoms share the space.", "Our own script averages the atoms' charges, and gives any maximum of the density on a bond between two like atoms of a non-metal or metalloid to those atoms.", "The remaining notes are on the crystal's structure and ground state.", "In an intermetallic compound, boride, carbide or silicide of a transition metal, the gap in r²SCAN can be too wide as well as too narrow."], "structure": {"cell": {"a": 11.462, "b": 9.248, "c": 5.726}, "sites": [["Ru", "4c", 0, 0.0434, 0.25], ["Ru", "4c", 0, 0.5741, 0.25], ["Ru", "8d", 0.2462, 0.1877, 0.2414], ["Ge", "8d", 0.074, 0.2158, 0.9591], ["Ge", "8d", 0.1344, 0.3989, 0.4025], ["Ge", "8d", 0.1749, 0.0666, 0.5878]], "relaxed_in": "r²SCAN", "starting_structure": "a calculated one from the Materials Project"}, "values": {"mean_charges_e": {"Ru": -0.39, "Ge": 0.26}, "mean_basin_volumes_Å3": {"Ru": 16.3, "Ge": 14.4}}, "ground_state": {"method": "r²SCAN", "program": "our DFT code", "energy_above_hull_meV_per_atom": 0, "magnetic_order": "none"}, "run_times": {"this_property": ["Our DFT code, r²SCAN single point with Bader charges (40 atoms, 72 k-points): 49 s on 16 vCPUs (AMD EPYC)."]}}